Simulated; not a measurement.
{"formula": "KCeTeBr2", "space_group": "Cmcm", "property": "effective masses", "method": {"name": "r²SCAN+rVV10 without spin–orbit coupling or phonons, as the bare bands' conductivity masses, averaged over each edge's carriers at 300 K", "program": "The DFT code and BoltzTraP2 26.3.1", "known_error": "We have no test on magnets or on bands as narrow as its holes', whose masses depend strongly on the functional, and whose real carriers often hop as small polarons."}, "notes": ["A carrier's mass is the harmonic mean over directions.", "The distance to the next band is the least at one k-point, among the states within 0.1 eV of the edge.", "Spin–orbit coupling on its heavy atoms can change the masses markedly.", "The moments are held in their order, which a real crystal may have lost at 300 K. Another order, even of nearly the same energy, can halve or double a heavy mass.", "Values are capped at 50 mₑ. A heavier mass is only rough, and the interpolation's noise can make it far too light.", "Coordinates of k are in the reciprocal axes of the conventional cell.", "The remaining notes are on the crystal's structure and ground state.", "r²SCAN leaves the 4f electron of trivalent Ce at the Fermi level, which can make an insulator a metal. A partly filled 4f shell has several states in r²SCAN, and a calculation can end in one that is up to 0.1 eV per atom above the lowest.", "Beside the open 4f shell of trivalent Ce, Eu or Yb, the gap in r²SCAN+rVV10 usually opens at the 4f levels, and was 4 to 8 times too narrow in our tests on five oxides.", "r²SCAN+rVV10 can choose the wrong magnetic order, or give one to a crystal that really has none."], "caution": "Some of these results are doubtful; see the notes after them.", "values": {"electron_mass_mₑ": 0.55, "electron_masses_by_direction_mₑ": {"along c": 0.36, "along a": 0.37, "along b": "over 50"}, "electron_density_of_states_mass_mₑ": 1.4, "effective_density_of_conduction_states_at_300_K_per_cm3": 4.1e+19, "conduction_bottom_at": "zone-boundary point k = (0, 1, 0)", "distance_to_the_next_conduction_band_of_its_spin_eV": 0.68, "hole_mass_mₑ": "over 50", "hole_masses_by_direction_mₑ": {"along a": "over 50", "along c": "over 50", "along b": "over 50"}, "hole_density_of_states_mass_mₑ": 25, "effective_density_of_valence_states_at_300_K_per_cm3": 3.2e+21, "valence_top_at": "zone-boundary point k = (0.5, 0.5, 0.5)", "distance_to_the_next_valence_band_of_its_spin_eV": 1.09}, "structure": {"cell": {"a": 4.573, "b": 18.072, "c": 8.967}, "sites": [["K", "4c", 0, 0.2913, 0.25], ["Ce", "4a", 0, 0, 0], ["Te", "4c", 0, 0.5006, 0.25], ["Br", "8f", 0, 0.1592, 0.5051]], "relaxed_in": "r²SCAN+rVV10", "starting_structure": "a calculated one from the Alexandria database"}, "ground_state": {"method": "r²SCAN+rVV10", "program": "dft", "energy_above_hull_meV_per_atom": 69, "magnetic_order": "antiferromagnetic"}, "notes_on_the_results": {"notes": ["Electrons, whose edge lies at the zone-boundary point k = (0, 1, 0): 0.36 mₑ along c, 0.37 along a and over 56000 along b, with a harmonic mean of 0.55. Their density-of-states mass, with all bands and valleys, is 1.39 mₑ. At the edge's own wavevector, the next band of its spin lies 0.81 eV higher. Among the states within 0.1 eV of the edge, that vertical distance falls to about 0.68 eV.", "Holes, whose edge lies at the zone-boundary point k = (0.5, 0.5, 0.5): 78 mₑ along a, over 100000 along c and over 100000 along b, with a harmonic mean of 230. Their density-of-states mass, with all bands and valleys, is 25.1 mₑ. At the edge's own wavevector, the next band of its spin lies 1.13 eV lower. Among the states within 0.1 eV of the edge, that vertical distance falls to about 1.09 eV.", "HSE06 puts the valence top at zone-boundary point k = (0, 1, 0), so the holes' masses may differ from these.", "The gap of these bands, 0.41 eV, is well under HSE06's, 1.78, so their edges may be other states than the real ones, or have other shapes.", "The conduction band may be cerium's 4f, which r²SCAN misplaces."]}, "run_times": {"this_property": ["r²SCAN+rVV10 single point with band energies, 7 runs (10 atoms, 144 k-points, spin-polarised): from 80 s (bands at 50 k-points) to 3.0 min (bands at 320 k-points) on 16 vCPUs (Intel Xeon), summing to 14 min.", "BoltzTraP2, band interpolation and Boltzmann transport (10 atoms, 4 bands, 587 irreducible k-points): 17 s on 4 vCPUs (Intel Xeon).", "Together these used 3.8 vCPU-hours."]}}